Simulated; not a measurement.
{"formula": "BaIrIn6", "space_group": "P4/mmm", "property": "optical response and colour of a metal", "method": {"name": "r²SCAN", "program": "dft", "known_error": "In our tests on 21 metals, its reflectance near 633 nm missed the measured one by 4 percentage points in the median, but by 19 to 28 in copper, TiN and AuAl₂, and in an earlier test by 38 in VN."}, "notes": ["The spectrum is that of independent particles, without local fields or spin–orbit coupling. The free electrons' damping isn't calculated, but taken as 0.1 eV. The transitions between bands are smeared by 0.1 eV, and their lifetimes, which would smooth peaks and dips, are left out.", "A reflectance is a flat surface's at normal incidence, and the colour is that of its mirror reflection in daylight. They and ε are means over polarisations. The film is free-standing and has that mean ε, and the sunlight is AM1.5G. The sphere is far smaller than the wavelength, and a value for a range is a mean over photon energy. The dip is the lowest clear local minimum from 390 to 750 nm, and its place is only rough.", "The lowest plasmon is taken as the first energy at which ε₁ rises through zero with an ε₂ under 2, or under 5 if that zero is sharp. The strongest peak of energy loss can lie far higher. Over 8 eV ε₁ often grazes zero, so the plasmon can be many eV wide, and another zero could have counted. Its energy hasn't been tested against measurement."], "structure": {"cell": {"a": 4.713, "c": 9.451}, "sites": [["Ba", "1a", 0, 0, 0], ["Ir", "1b", 0, 0, 0.5], ["In", "2h", 0.5, 0.5, 0.1493], ["In", "4i", 0, 0.5, 0.3424]], "relaxed_in": "r²SCAN", "starting_structure": "a calculated one from the Alexandria database"}, "values": {"unscreened_plasma_energy_of_free_electrons_eV": 4.66, "least_unscreened_plasma_energy_over_polarisations_eV": 3.68, "polarisation_of_plasmon_and_onset": "across c", "lowest_plasmon_eV": 11.22, "interband_onset_eV": null, "reflectance_percent": {"450 nm": 60, "550 nm": 55, "633 nm": 54, "650 nm": 53}, "permittivity_at_633_nm": {"ε1": -0.62, "ε2": 21}, "dip_in_reflectance": {"wavelength_nm": 700, "reflectance_percent": 49}, "interband_ε2": {"0.5 eV": 60, "0.75 eV": 48, "1 eV": 30, "1.25 eV": 25, "1.5 eV": 18, "2 eV": 20, "3 eV": 12, "5 eV": 6.0}, "plasmonic_quality_−ε1/ε2_at_633_nm": 0.03, "colour_CIELAB": {"L*": 79, "a*": 1, "b*": -4, "C*": 4}, "sunlight_absorbed_by_an_opaque_piece_percent": 39, "daylight_through_a_10_nm_film_percent": 23, "width_of_hyperbolic_range_eV": 0.0, "absorption_of_a_small_sphere_in_water_um2_per_um3": {"400 to 700 nm": 15, "700 to 1350 nm": 6.6}, "mean_interband_ε2_from_800_to_2500_nm": 34}, "ground_state": {"method": "r²SCAN", "program": "dft", "energy_above_hull_meV_per_atom": 29, "magnetic_order": "none"}, "notes_on_the_results": {"notes": ["The free electrons' plasma energy is 4.66 eV (5.1 across c and 3.7 along c). The plasmon is given for light polarised across c, where the crystal conducts best. That polarisation's ε₁ first rises through zero at 1.67 eV, but with an ε₂ of 18 that is too damped to count as a plasmon. The lowest zero that is sharp, or has little loss, is the plasmon at 11.22 eV.", "Up to 8 eV, the mean ε₂ of the transitions between bands has a local peak of 20 at 2.0 eV. For light polarised across c, the ε₂ of the transitions between bands is already over 1 at 0.3 eV, the lowest energy that is looked at, so no onset is given. A clear window, in which it stays under 1 just above the plasmon, is looked for only where the plasmon lies under 5 eV.", "At 633 nm, by axis, ε is −3.9 + 24i across c and 6.0 + 13i along c. Depending on the polarisation, it reflects 60% across c and 42% along c, a contrast of 18 points.", "Between 0.5 and 5 eV, a small sphere of it in water absorbs with its most prominent peak at 1.68 eV, where its cross-section for each volume is 12 μm² per μm³ and ε is −3.0 + 11i for the polarisation that absorbs most. By 5 eV that cross-section has risen further, to 88. The sphere's plasmon needs ε₁ near −3.5 and a small ε₂.", "From 1.88 eV to 2.54 eV, ε₁ is negative for one polarisation and positive for another, and that is the widest of several such stretches. But to count as hyperbolic it has to be larger in size than ε₂ in both, and no such range is 0.05 eV wide. Within that stretch it comes nearest at 2.12 eV, where ε is −5.1 + 19i across c and 8.3 + 17i along c."]}, "run_times": {"this_property": ["r²SCAN single point with independent-particle optics (8 atoms, 294 k-points, 147-point k-mesh for the optics, 122 bands, k·p interpolation between the k-points): 62 s on 4 vCPUs (AMD EPYC)."]}}